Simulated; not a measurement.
{"formula": "Ba2SmUS6", "space_group": "P2_1/c", "property": "orbital make-up of the electronic states", "method": {"name": "r²SCAN+rVV10, with Löwdin's projections of the states", "program": "our DFT code", "known_error": "In our tests on 61 crystals, our DFT code and VASP agreed within 0.05 eV on a centre and 1 point on a share nine times in ten, but another choice of orbitals often changes a share by 10 to 60% of itself, and typically moves a centre by 0.1 eV, or by 0.3 for an early metal's d and 0.7 for a metal's p."}, "notes": ["Our DFT code projects the states on free atoms' orbitals, made orthogonal by Löwdin's method, and our own script averages over energy, so counts and shares are approximate.", "A shell's centre is the mean energy of the middle 80% of its filled states, over all its element's atoms, and its marks are the means around their 10% and 90% points. Its count includes its share of the bonds, so a formally empty shell has one too.", "Energies are from the valence-band top, and states are counted down to −12 eV, or −17 for Ba 5p, Sm 5d, U 6d and S 3p. A shell may have gaps between its marks, so its centre is a mean and needn't be a level. Weight in a distant band can pull a mark far out, and the centre too.", "In reality the 5f states of U are much changed by spin–orbit coupling and by correlation, which are left out, so their figures are only a rough guide.", "The shares of the highest filled and the lowest empty state are means over any states that are degenerate with them. Those within 0.3 eV can differ, since a flatter band nearby can outweigh that state.", "The rest of the states lies in shells that aren't named, such as most elements' outer s, or in no orbital, as between the atoms. Most metals' empty p shells aren't projected on, so their neighbours' counts and shares take in part of that weight.", "The empty d shell of Ba is projected on for the shares, and not for the counts.", "The d shells of Ba, Sm and U are wide enough to take in part of the neighbours' states, so their weight in the filled states can be too high.", "These states are calculated without spin–orbit coupling, which would split Ba 5p.", "The remaining notes are on the crystal's structure and ground state.", "Sm is calculated as trivalent, with its 4f electrons held in the core, so their moment and levels are left out. Its PAW file is pslibrary's, regenerated with an added f projector that was set by agreement with VASP.", "Sm's empty 4f level may really lie below the conduction band, and narrow the gap.", "A partly filled 5f shell has several states in r²SCAN, and a calculation can end in one that is up to 0.1 eV per atom above the lowest, with another gap and another ranking of the magnetic orders.", "The ground state's moments on uranium are the spins alone, without the orbital moments that spin–orbit coupling brings. The real moments on uranium, and their order, may be quite different, or they may vanish.", "r²SCAN puts the filled 5f levels of uranium too high and the empty ones too low, so the real gap may be much wider than r²SCAN's.", "With spin–orbit coupling a gap in r²SCAN+rVV10 is usually too narrow, so it needn't be nearer the real one than the gap without.", "The ground state's values with spin–orbit coupling are our DFT code's without it, plus the changes that VASP finds in r²SCAN, since our DFT code can't add it with our PAW files that hold 4f electrons in the core.", "r²SCAN+rVV10 can choose the wrong magnetic order, or give one to a crystal that really has none."], "caution": "The crystal's structure or ground state is in some doubt; see the notes after the results.", "values": {"filled_shells": {"Ba 5p": {"electrons_per_atom": 6.0, "centre_eV": -12.2, "lower_mark_eV": -12.7, "upper_mark_eV": -11.1}, "Sm 5d": {"electrons_per_atom": 1.9, "centre_eV": null, "lower_mark_eV": null, "upper_mark_eV": -1.4}, "U 6d": {"electrons_per_atom": 2.7, "centre_eV": null, "lower_mark_eV": null, "upper_mark_eV": -1.9}, "U 5f": {"electrons_per_atom": 2.8, "centre_eV": -0.92, "lower_mark_eV": -2.1, "upper_mark_eV": 0.0}, "S 3p": {"electrons_per_atom": 4.8, "centre_eV": -1.85, "lower_mark_eV": -3.1, "upper_mark_eV": -0.8}}, "shares_within_0.3_eV_of_the_valence_band_top_percent": {"U 5f": 99}, "shares_within_0.3_eV_of_the_conduction_band_bottom_percent": {"U 5f": 70, "S 3p": 17, "Sm 5d": 6, "Ba 5d": 2, "U 6d": 1, "the rest": 4}, "shares_of_the_highest_filled_state_percent": {"U 5f": 99}, "shares_of_the_lowest_empty_state_percent": {"U 5f": 72, "S 3p": 13, "Sm 5d": 8, "Ba 5d": 3, "the rest": 5}}, "structure": {"cell": {"a": 7.19, "b": 7.482, "c": 12.592, "beta": 124.75}, "sites": [["Ba", "4e", 0.2675, 0.0642, 0.7499], ["Sm", "2a", 0, 0, 0], ["U", "2d", 0.5, 0, 0.5], ["S", "4e", 0.1677, 0.0211, 0.2573], ["S", "4e", 0.2521, 0.6938, 0.0457], ["S", "4e", 0.3565, 0.2086, 0.0475]], "relaxed_in": "r²SCAN+rVV10", "starting_structure": "a calculated one from the Alexandria database"}, "ground_state": {"method": "r²SCAN+rVV10", "program": "our DFT code", "energy_above_hull_meV_per_atom": 0, "magnetic_order_without_4f_moments": "antiferromagnetic"}, "notes_on_the_results": {"notes": ["Part of Sm 5d lies far down, among the s bands, which pull its lower mark down to −11.5 eV, and can pull its centre too, which comes out at −3.44 eV, so neither is given as a value.", "Part of U 6d lies far down, among the s bands, which pull its lower mark down to −11.9 eV, and can pull its centre too, which comes out at −4.43 eV, so neither is given as a value.", "The highest energy at which Ba 5p holds most of the states is −12.02 eV, with no empty range between that and the next filled states.", "The remaining notes are on the crystal's structure and ground state.", "The ground state's band edges weren't searched for again with spin–orbit coupling, so its gap with that may be too wide."]}, "run_times": {"this_property": ["Our DFT code, r²SCAN+rVV10 single point with density of states, 2 runs (40 atoms, 36 k-points, 200-point k-mesh for the density of states, spin-polarised): 8.7 to 15 min each on 16 vCPUs (Intel Xeon).", "Of these, the runs added for the analysis of the shells (methods run: r²SCAN+rVV10) used 4.0 vCPU-hours.", "Of these, the runs added for the analysis of the band edges (methods run: r²SCAN+rVV10) used 2.3 vCPU-hours.", "A calculation may also rest on runs that weren't added for it."]}}